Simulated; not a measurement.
{"formula": "Ba4Nb2TeO12", "space_group": "R3m", "property": "quasiparticle band gap", "method": {"name": "G₀W₀ from r²SCAN, without phonons or spin–orbit coupling, but for the values that name the coupling", "program": "dft", "known_error": "In our tests on 47 oxides of early transition metals, G₀W₀ from r²SCAN was nearly always too wide: by 0.3 eV on average against ten band gaps, and by 1.2 against 37 edges of absorption. With Ti, V or Cr that is probably partly because our basis is incomplete."}, "notes": ["For the gap with spin–orbit coupling, each band edge is moved as the coupling moves it in r²SCAN.", "Excitons absorb light below this gap: by some tens of meV in a covalent semiconductor, by up to several tenths of an eV in an oxide, and by 1 to 4 eV where molecular ions or separate groups, such as NO₂⁻ or VO₄³⁻, hold them.", "The DFT code gives the quasiparticle levels, and our own scripts extrapolate them in plane waves and k-points and interpolate them onto a denser mesh of k-points.", "Coordinates of k are in the reciprocal axes of the conventional cell."], "structure": {"cell": {"a": 5.793, "c": 28.393}, "sites": [["Ba", "3a", 0, 0, 0], ["Ba", "3a", 0, 0, 0.1478], ["Ba", "3a", 0, 0, 0.4228], ["Ba", "3a", 0, 0, 0.576], ["Nb", "3a", 0, 0, 0.2854], ["Nb", "3a", 0, 0, 0.8642], ["Te", "3a", 0, 0, 0.7063], ["O", "9b", 0.161, 0.839, 0.7402], ["O", "9b", 0.1695, 0.8305, 0.5023], ["O", "9b", 0.1711, 0.8289, 0.9172], ["O", "9b", 0.1721, 0.8279, 0.3299]], "relaxed_in": "r²SCAN", "starting_structure": "a guess, made by putting other elements into another crystal's structure, and relaxing or resizing it with learned potentials"}, "values": {"band_gap_eV": 4.98, "gap_type": "indirect, but nearly direct", "valence_top_at": "Γ", "conduction_bottom_at": "zone-boundary point k = (0, 0, 1.5)", "least_direct_gap_eV": 5.0, "least_direct_gap_at": "zone-boundary point k = (0, 0, 1.5)", "numerical_error_eV": 0.08, "quasiparticle_weight_at_valence_top": 0.76, "quasiparticle_weight_at_conduction_bottom": 0.79, "gap_between_the_same_states_in_r²SCAN_eV": 3.38, "gap_between_the_same_states_with_bare_exchange_eV": 13.9, "band_gap_with_spin_orbit_eV": 4.96, "least_direct_gap_with_spin_orbit_eV": 4.98}, "ground_state": {"method": "r²SCAN", "program": "dft", "energy_above_hull_meV_per_atom": 1, "band_gap_eV": 3.38, "band_gap_with_spin_orbit_eV": 3.36, "magnetic_order": "none"}, "notes_on_the_results": {"notes": ["Other k-points, in another valley or along a flat band, lie so near an edge in energy that whether the gap is direct is too close to tell. Taken at face value, the valence band is 0.02 eV lower at the zone-boundary point k = (0, 0, 1.5) than at Γ, and the conduction band is 0.02 eV higher at Γ than at the zone-boundary point k = (0, 0, 1.5).", "On 25 k-points, with the screening and the empty bands cut off at 100 eV, G₀W₀'s gap is an unconverged 4.75 eV. Extrapolating the mesh, from 4 and 25 points, changes that by 0.00 eV. Extrapolating the basis, by runs with harder PAW files and cutoffs of up to 260 eV on a coarser mesh, and by a remainder that is fitted to higher cutoffs in small cells, changes it by +0.23 eV. An edge lies between the mesh's points, where the correction is interpolated. The numerical error is about ±0.08 eV, mostly from the basis."]}, "run_times": {"this_property": ["G₀W₀@r²SCAN quasiparticle energies with their ground state, 3 runs (19 atoms, 4 k-points): from 20 s (702 bands, 100 eV screening cutoff) to 2.3 min (1,401 bands, 165 eV screening cutoff) on 4 vCPUs (Intel Xeon), summing to 3.5 min.", "G₀W₀@r²SCAN quasiparticle energies with their ground state, 2 runs (19 atoms): 24 s (25 k-points, 702 bands, 100 eV screening cutoff) and 3.0 min (4 k-points, 2,695 bands, 260 eV screening cutoff) on 16 vCPUs.", "r²SCAN single point with band energies (19 atoms, 32 k-points, bands at 4 k-points): 13 s on 4 vCPUs (Intel Xeon).", "r²SCAN+SOC single point with band energies (19 atoms, 32 k-points, with a search for the band edges over many further k-points): 27 s on 16 vCPUs (Intel Xeon).", "Together these used 76 vCPU-minutes."]}}